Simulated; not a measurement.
{"formula": "Ag4Zn2Al", "space_group": "Cmmm", "property": "Bader charges", "method": {"name": "r²SCAN, with Bader's analysis of the density", "program": "our DFT code", "known_error": "In our tests on over 100 crystals, our DFT code's and VASP's mean charges of an element differed by 0.01 e in the median, and by about 0.3 e at most, in perchlorates, where our DFT code's match a calculation with all the electrons."}, "notes": ["Sites are numbered by element in the order of the structure's list, and are given only where an element's atoms differ by 0.05 e or more.", "A Bader charge is not an oxidation state: in a salt it's usually smaller, and in an alloy it also counts how the atoms share the space.", "Our own script averages the atoms' charges, and gives any maximum of the density on a bond between two like atoms of a non-metal or metalloid to those atoms.", "Electrons between the atoms, as in an electride, count as an atom's unless the density has a maximum there."], "values": {"mean_charges_e": {"Ag": -0.35, "Zn": 0.18, "Al": 1.06}, "charges_of_unlike_sites_e": {"Ag1": -0.44, "Ag2": -0.27}, "mean_basin_volumes_Å3": {"Ag": 20.1, "Zn": 13.8, "Al": 11.0}}, "structure": {"cell": {"a": 6.886, "b": 8.298, "c": 4.158}, "sites": [["Ag", "4e", 0.25, 0.25, 0], ["Ag", "4h", 0.2911, 0, 0.5], ["Zn", "4j", 0, 0.2238, 0.5], ["Al", "2a", 0, 0, 0]], "relaxed_in": "r²SCAN", "starting_structure": "a calculated one from the Alexandria database"}, "ground_state": {"method": "r²SCAN", "program": "our DFT code", "energy_above_hull_meV_per_atom": 66, "magnetic_order": "none"}, "run_times": {"this_property": ["Our DFT code, r²SCAN single point with Bader charges (7 atoms, 720 k-points): 22 s on 4 vCPUs (AMD EPYC)."]}}